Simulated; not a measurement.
{"formula": "V11Rh", "space_group": "Immm", "property": "optical response and colour of a metal", "method": {"name": "r²SCAN", "program": "dft", "known_error": "In our tests on 21 metals, its reflectance near 633 nm missed the measured one by 4 percentage points in the median, but by 19 to 28 in copper, TiN and AuAl₂, and in an earlier test by 38 in VN."}, "notes": ["The spectrum is that of independent particles, without local fields or spin–orbit coupling. The free electrons' damping isn't calculated, but taken as 0.1 eV. The transitions between bands are smeared by 0.1 eV, and their lifetimes, which would smooth peaks and dips, are left out.", "A reflectance is a flat surface's at normal incidence, and the colour is that of its mirror reflection in daylight. They and ε are means over polarisations. The film is free-standing and has that mean ε, and the sunlight is AM1.5G. The sphere is far smaller than the wavelength, and a value for a range is a mean over photon energy. The dip is the lowest clear local minimum from 390 to 750 nm, and its place is only rough.", "The lowest plasmon is taken as the first energy at which ε₁ rises through zero with an ε₂ under 2, or under 5 if that zero is sharp. The strongest peak of energy loss can lie far higher. Over 8 eV ε₁ often grazes zero, so the plasmon can be many eV wide, and another zero could have counted. Its energy hasn't been tested against measurement."], "structure": {"cell": {"a": 4.242, "b": 5.972, "c": 12.506}, "sites": [["V", "2a", 0, 0, 0], ["V", "4h", 0, 0.2549, 0.5], ["V", "4i", 0, 0, 0.3312], ["V", "4j", 0.5, 0, 0.1648], ["V", "8l", 0, 0.2472, 0.1685], ["Rh", "2d", 0.5, 0, 0.5]], "relaxed_in": "r²SCAN", "starting_structure": "a guess, made by putting other elements into another crystal's structure, and relaxing or resizing it with learned potentials"}, "values": {"unscreened_plasma_energy_of_free_electrons_eV": 5.6, "least_unscreened_plasma_energy_over_polarisations_eV": 5.02, "polarisation_of_plasmon_and_onset": "along b", "lowest_plasmon_eV": 10.48, "interband_onset_eV": null, "reflectance_percent": {"450 nm": 54, "550 nm": 57, "633 nm": 60, "650 nm": 60}, "permittivity_at_633_nm": {"ε1": -2.6, "ε2": 26}, "dip_in_reflectance": {"wavelength_nm": 430, "reflectance_percent": 53}, "interband_ε2": {"0.5 eV": 78, "0.75 eV": 36, "1 eV": 35, "1.25 eV": 32, "1.5 eV": 31, "2 eV": 25, "3 eV": 23, "5 eV": 8.5}, "plasmonic_quality_−ε1/ε2_at_633_nm": 0.1, "colour_CIELAB": {"L*": 80, "a*": 1, "b*": 3, "C*": 3}, "sunlight_absorbed_by_an_opaque_piece_percent": 35, "daylight_through_a_10_nm_film_percent": 17, "width_of_hyperbolic_range_eV": 0.0, "absorption_of_a_small_sphere_in_water_um2_per_um3": {"400 to 700 nm": 11, "700 to 1350 nm": 4.2}, "mean_interband_ε2_from_800_to_2500_nm": 37}, "ground_state": {"method": "r²SCAN", "program": "dft", "energy_above_hull_meV_per_atom": 0, "magnetic_order": "none"}, "notes_on_the_results": {"notes": ["The free electrons' plasma energy is 5.60 eV (5.0 along a, 6.3 along b and 5.4 along c). The plasmon is given for light polarised along b, where the crystal conducts best. That polarisation's ε₁ first rises through zero at 2.31 eV, but with an ε₂ of 23 that is too damped to count as a plasmon. The lowest zero that is sharp, or has little loss, is the plasmon at 10.48 eV.", "Up to 8 eV, the mean ε₂ of the transitions between bands has local peaks of 29 at 3.6 eV and 5.1 at 7.2 eV. For light polarised along b, the ε₂ of the transitions between bands is already over 1 at 0.3 eV, the lowest energy that is looked at, so no onset is given. A clear window, in which it stays under 1 just above the plasmon, is looked for only where the plasmon lies under 5 eV.", "The absorption of a small sphere of it in water has no strong, clear peak between 0.5 and 5 eV, but rises to 43 μm² per μm³ by 5 eV. The sphere's plasmon needs ε₁ near −3.5 and a small ε₂.", "From 2.46 eV to 2.76 eV, ε₁ is negative for one polarisation and positive for another, and that is the widest of several such stretches. But to count as hyperbolic it has to be larger in size than ε₂ in both, and no such range is 0.05 eV wide. Within that stretch it comes nearest at 2.64 eV, where ε is 0.96 + 22i along a, 2.0 + 23i along b and −2.4 + 23i along c."]}, "run_times": {"this_property": ["r²SCAN single point with independent-particle optics (12 atoms, 432 k-points, 194 bands, k·p interpolation between the k-points): 3.8 min on 4 vCPUs (AMD EPYC)."]}}